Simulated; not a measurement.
{"formula": "In2AsP", "space_group": "I-42d", "property": "point defect", "of": {"defect": "P on As's site"}, "method": {"name": "r²SCAN+rVV10 supercell at one k-point, searched from several starting structures in PBEsol, corrected for its size, and set against HSE06's band edges", "program": "VASP 6.6.1, with our DFT code for the band edges and the permittivity, and pydefect 0.10.1 for the correction", "known_error": "This sort of defect wasn't checked systematically, but donors' levels deeper than 0.1 eV were 0.4 eV from measured ones on average, and anion vacancies' 0.6 eV; formation energies were 0.5 eV off for Schottky and Frenkel pairs, nearly all in halides, and a like calculation of neutral oxygen vacancies was 0.8 eV off."}, "notes": ["Charges from +2 to −2 were calculated, in a supercell of 48 atoms whose images lie 11.2 Å apart. There, at one mean-value k-point, away from Γ, VASP relaxed 15 defect structures with PBEsol, and then, with r²SCAN+rVV10, the best at each charge that the defect held. A relaxation stops, often at its first step in the second functional, once it is predicted to gain under 4 meV more in the first or 8 meV in the second, and that gain is counted. One that runs out of steps may have up to 50 meV left. The size correction (after Kumagai and Oba) uses a static permittivity of 13.9.", "An electron that might trap itself beside it wasn't sought. Only the nearest neighbours are listed, so longer bonds may be left out."], "caution": "Some of these results are doubtful; see the notes after them.", "values": {"host_band_gap_eV": 0.91, "stable_charges": [0], "transition_levels": [], "formation_energy_with_fermi_level_at_valence_band_top_eV": {"0": 0.04}, "formation_energy_with_fermi_level_in_mid_gap_eV": 0.04, "growth_for_these_energies": {"favours_the_defect": "most", "chemical_potentials_from_elements_at_0_K_eV": {"P": 0.0, "As": -0.02}, "in_equilibrium_with": ["solid InP from the Materials Project"]}}, "structure": {"cell": {"a": 5.984, "c": 11.958}, "sites": [["In", "8d", 0.2606, 0.25, 0.125], ["As", "4a", 0, 0, 0], ["P", "4b", 0, 0, 0.5]], "relaxed_in": "r²SCAN+rVV10", "starting_structure": "a calculated one from the Alexandria database"}, "ground_state": {"method": "r²SCAN+rVV10", "program": "our DFT code", "energy_above_hull_meV_per_atom": 2, "magnetic_order": "none"}, "notes_on_the_results": {"notes": ["Aligned by the mean electrostatic potential, HSE06's valence-band top lies 0.18 eV below r²SCAN+rVV10's, and its conduction-band bottom 0.14 eV above r²SCAN+rVV10's, whose gap is 0.59 eV with the supercell's settings. Unless it is said below, a deep level stays put while those edges move, so its depth changes by that edge's shift.", "The defect is neutral at every Fermi level, with no level in the gap.", "At a charge of 0, it has 4 In at 2.57 Å, where As had 4 In at 2.63 Å.", "These energies put the crystal 2 meV per atom above its competing phases of other formulas, which is within the functional's error, so it is taken as level with them, which narrows the chemical potentials' range or fixes them.", "With the Fermi level at the valence-band top, the formation energy is 2.15 eV at a charge of +2. By these runs that charge is never stable, and in a larger cell the defect may not keep it.", "The remaining notes are on the crystal's structure and ground state.", "At its size, the gap in r²SCAN+rVV10 is typically 20 to 40% too narrow, by our tests, and can be under half the real one."]}, "run_times": {"this_property": ["Our DFT code, r²SCAN single point, 2 runs (8 atoms): 8 s (75 k-points) and 11 s (200 k-points) on 4 vCPUs (AMD EPYC).", "Our DFT code, r²SCAN single point with band energies, 3 runs (8 atoms): from 8 s (147 k-points, bands at 3 k-points) to 22 s (147 k-points, bands at 70 k-points) on 4 vCPUs (AMD EPYC), summing to 42 s.", "Our DFT code, HSE06 single point (8 atoms, 75 k-points): 27 s on 16 vCPUs (AMD EPYC).", "Our DFT code, r²SCAN DFPT Γ-point phonons, permittivity and Born charges with their ground state (8 atoms, 200 k-points, further k-points of its own for the field's response): 44 s on 16 vCPUs (AMD EPYC).", "pydefect, finite-size charge corrections, 14 runs: 2 to 3 s each on 4 vCPUs, summing to 37 s.", "Its runs, timed or not, include those on the perfect crystal, and any on an element, but not those behind its hull of competing phases."]}}